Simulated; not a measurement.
{"series": "Guests in HfC, on the C site", "what_changes": "the guest", "about": "These values are gathered from the members' own records, and the series may have further members that aren't given here. A pair of members is compared in the methods that have both. The methods disagree on it if two put it in opposite orders, each by more than any stated margin, and it's otherwise too close to tell if one is within that margin. Signs are counted likewise. A percentage is null where the mean size is within the margin. Agreement between methods doesn't show that they're right.", "quantities": [{"quantity": "the solution energy from the guest's element, with the replaced atom going to its own pure element, in eV", "methods_and_checks": ["Calculated in the DFT code at 0 K, at r²SCAN's structures, which began from a learned potential's search. The other methods are single points. These solution energies haven't been checked against measurements."], "members": [{"member": "Be", "r²SCAN": 3.47, "PBEsol": 3.02, "RPBE": 3.02, "optB86b-vdW": 3.14}, {"member": "Al", "r²SCAN": 5.34, "PBEsol": 4.79, "RPBE": 4.83, "optB86b-vdW": 4.9}, {"member": "Si", "r²SCAN": 3.41, "PBEsol": 2.98, "RPBE": 3.06, "optB86b-vdW": 3.16}, {"member": "Mn", "r²SCAN": 6.58, "PBEsol": 6.45, "RPBE": 6.23, "optB86b-vdW": 6.46}, {"member": "Fe", "r²SCAN": 5.91, "PBEsol": 5.83, "RPBE": 5.51, "optB86b-vdW": 5.75}, {"member": "Co", "r²SCAN": 5.08, "PBEsol": 4.84, "RPBE": 4.69, "optB86b-vdW": 4.8}, {"member": "Ni", "r²SCAN": 3.66, "PBEsol": 3.32, "RPBE": 3.28, "optB86b-vdW": 3.31}, {"member": "Cu", "r²SCAN": 3.63, "PBEsol": 3.33, "RPBE": 3.31, "optB86b-vdW": 3.37}, {"member": "Zn", "r²SCAN": 3.99, "PBEsol": 3.58, "RPBE": 3.71, "optB86b-vdW": 3.69}, {"member": "Ga", "r²SCAN": 4.12, "PBEsol": 3.68, "RPBE": 3.89, "optB86b-vdW": 3.84}, {"member": "Ge", "r²SCAN": 3.54, "PBEsol": 3.19, "RPBE": 3.38, "optB86b-vdW": 3.34}, {"member": "Ru", "r²SCAN": 6.98, "PBEsol": 6.95, "RPBE": 6.6, "optB86b-vdW": 6.85}, {"member": "Rh", "r²SCAN": 4.91, "PBEsol": 4.98, "RPBE": 4.67, "optB86b-vdW": 4.88}, {"member": "Pd", "r²SCAN": 4.09, "PBEsol": 4.05, "RPBE": 3.88, "optB86b-vdW": 4.02}, {"member": "Ag", "r²SCAN": 5.29, "PBEsol": 5.04, "RPBE": 5.03, "optB86b-vdW": 5.09}, {"member": "Cd", "r²SCAN": 6.15, "PBEsol": 5.75, "RPBE": 5.9, "optB86b-vdW": 5.86}, {"member": "In", "r²SCAN": 6.83, "PBEsol": 6.36, "RPBE": 6.6, "optB86b-vdW": 6.53}, {"member": "Sn", "r²SCAN": 6.97, "PBEsol": 6.52, "RPBE": 6.65, "optB86b-vdW": 6.67}, {"member": "Sb", "r²SCAN": 6.28, "PBEsol": 5.96, "RPBE": 6.03, "optB86b-vdW": 6.09}, {"member": "Os", "r²SCAN": 7.97, "PBEsol": 7.97, "RPBE": 7.56, "optB86b-vdW": 7.8}, {"member": "Ir", "r²SCAN": 5.5, "PBEsol": 5.7, "RPBE": 5.27, "optB86b-vdW": 5.51}, {"member": "Pt", "r²SCAN": 3.91, "PBEsol": 4.08, "RPBE": 3.76, "optB86b-vdW": 3.97}, {"member": "Au", "r²SCAN": 4.49, "PBEsol": 4.45, "RPBE": 4.3, "optB86b-vdW": 4.44}, {"member": "Bi", "r²SCAN": 8.08, "PBEsol": 7.7, "RPBE": 7.82, "optB86b-vdW": 7.84}], "agreement": {"margin": 0.05, "all methods": {"on_each_member's_sign": {"agree": 24, "disagree": 0}, "on_each_pair's_order": {"agree": 257, "disagree": 9, "too_close_to_tell": 10}}, "PBEsol against r²SCAN": {"on_each_member's_sign": {"agree": 24, "disagree": 0}, "on_each_pair's_order": {"agree": 261, "disagree": 7, "too_close_to_tell": 8}, "mean_difference": -0.236, "mean_absolute_difference_as_percent_of_the_mean_size": 5.2, "mean_absolute_difference_in_changes_between_members_as_percent_of_their_mean_size": 14.7}, "RPBE against r²SCAN": {"on_each_member's_sign": {"agree": 24, "disagree": 0}, "on_each_pair's_order": {"agree": 265, "disagree": 2, "too_close_to_tell": 9}, "mean_difference": -0.3, "mean_absolute_difference_as_percent_of_the_mean_size": 5.7, "mean_absolute_difference_in_changes_between_members_as_percent_of_their_mean_size": 6.4}, "optB86b-vdW against r²SCAN": {"on_each_member's_sign": {"agree": 24, "disagree": 0}, "on_each_pair's_order": {"agree": 263, "disagree": 3, "too_close_to_tell": 10}, "mean_difference": -0.203, "mean_absolute_difference_as_percent_of_the_mean_size": 4.0, "mean_absolute_difference_in_changes_between_members_as_percent_of_their_mean_size": 8.3}}}, {"quantity": "the migration barrier of the guest and a vacancy as a pair, along the easiest direction, in eV", "methods_and_checks": ["Calculated in the DFT code at 0 K, at r²SCAN's structures, which began from a learned potential's search. The other methods are single points. In compounds, activation energies were on average 51% off the measured ones, and 9 of 10 were too high. That misses our mark for the values."], "members": [{"member": "Be", "r²SCAN": 2.68, "PBEsol": 2.62, "RPBE": 2.39, "optB86b-vdW": 2.65}, {"member": "Al", "r²SCAN": 3.01, "PBEsol": 2.91, "RPBE": 2.72, "optB86b-vdW": 2.97}, {"member": "Si", "r²SCAN": 3.15, "PBEsol": 3.0, "RPBE": 2.81, "optB86b-vdW": 3.09}, {"member": "Mn", "r²SCAN": 2.75, "PBEsol": 2.38, "RPBE": 2.3, "optB86b-vdW": 2.49}, {"member": "Fe", "r²SCAN": 2.85, "PBEsol": 2.26, "RPBE": 2.34, "optB86b-vdW": 2.45}, {"member": "Co", "note": "Its own record lists a doubt.", "r²SCAN": 2.77, "PBEsol": 2.47, "RPBE": 2.39, "optB86b-vdW": 2.62}, {"member": "Ni", "r²SCAN": 3.16, "PBEsol": 3.01, "RPBE": 2.88, "optB86b-vdW": 3.14}, {"member": "Cu", "r²SCAN": 3.51, "PBEsol": 3.34, "RPBE": 3.22, "optB86b-vdW": 3.45}, {"member": "Zn", "r²SCAN": 3.56, "PBEsol": 3.38, "RPBE": 3.26, "optB86b-vdW": 3.47}, {"member": "Ga", "r²SCAN": 3.38, "PBEsol": 3.24, "RPBE": 3.07, "optB86b-vdW": 3.34}, {"member": "Ge", "r²SCAN": 3.6, "PBEsol": 3.46, "RPBE": 3.24, "optB86b-vdW": 3.54}, {"member": "Ru", "r²SCAN": 2.84, "PBEsol": 2.58, "RPBE": 2.49, "optB86b-vdW": 2.7}, {"member": "Rh", "r²SCAN": 3.3, "PBEsol": 3.03, "RPBE": 2.94, "optB86b-vdW": 3.17}, {"member": "Pd", "r²SCAN": 3.72, "PBEsol": 3.49, "RPBE": 3.38, "optB86b-vdW": 3.61}, {"member": "Ag", "r²SCAN": 3.92, "PBEsol": 3.68, "RPBE": 3.57, "optB86b-vdW": 3.79}, {"member": "Cd", "r²SCAN": 3.88, "PBEsol": 3.7, "RPBE": 3.57, "optB86b-vdW": 3.79}, {"member": "In", "r²SCAN": 3.72, "PBEsol": 3.56, "RPBE": 3.41, "optB86b-vdW": 3.63}, {"member": "Sn", "r²SCAN": 3.66, "PBEsol": 3.47, "RPBE": 3.31, "optB86b-vdW": 3.57}, {"member": "Sb", "r²SCAN": 4.03, "PBEsol": 3.84, "RPBE": 3.61, "optB86b-vdW": 3.9}, {"member": "Os", "r²SCAN": 2.87, "PBEsol": 2.58, "RPBE": 2.49, "optB86b-vdW": 2.73}, {"member": "Ir", "note": "Its own record lists a doubt.", "r²SCAN": 3.33, "PBEsol": 3.05, "RPBE": 2.97, "optB86b-vdW": 3.22}, {"member": "Pt", "r²SCAN": 4.07, "PBEsol": 3.89, "RPBE": 3.69, "optB86b-vdW": 3.98}, {"member": "Au", "r²SCAN": 4.05, "PBEsol": 3.79, "RPBE": 3.68, "optB86b-vdW": 3.9}, {"member": "Bi", "r²SCAN": 4.06, "PBEsol": 3.88, "RPBE": 3.71, "optB86b-vdW": 3.98}], "agreement": {"margin": 0.05, "PBEsol against r²SCAN": {"on_each_member's_sign": {"agree": 24, "disagree": 0}, "on_each_pair's_order": {"agree": 245, "disagree": 5, "too_close_to_tell": 26}, "mean_difference": -0.219, "mean_absolute_difference_as_percent_of_the_mean_size": 6.4, "mean_absolute_difference_in_changes_between_members_as_percent_of_their_mean_size": 19.5}, "RPBE against r²SCAN": {"on_each_member's_sign": {"agree": 24, "disagree": 0}, "on_each_pair's_order": {"agree": 250, "disagree": 1, "too_close_to_tell": 25}, "mean_difference": -0.351, "mean_absolute_difference_as_percent_of_the_mean_size": 10.3, "mean_absolute_difference_in_changes_between_members_as_percent_of_their_mean_size": 10.6}, "optB86b-vdW against r²SCAN": {"on_each_member's_sign": {"agree": 24, "disagree": 0}, "on_each_pair's_order": {"agree": 250, "disagree": 3, "too_close_to_tell": 23}, "mean_difference": -0.112, "mean_absolute_difference_as_percent_of_the_mean_size": 3.3, "mean_absolute_difference_in_changes_between_members_as_percent_of_their_mean_size": 14.1}}}, {"quantity": "the activation energy at a fixed concentration of vacancies, in eV", "methods_and_checks": ["Calculated in the DFT code at 0 K, at r²SCAN's structures, which began from a learned potential's search. The other methods are single points. In compounds, activation energies were on average 51% off the measured ones, and 9 of 10 were too high. That misses our mark for the values."], "members": [{"member": "Be", "r²SCAN": 2.59, "PBEsol": 2.54, "RPBE": 2.3, "optB86b-vdW": 2.57}, {"member": "Al", "r²SCAN": 2.92, "PBEsol": 2.81, "RPBE": 2.63, "optB86b-vdW": 2.87}, {"member": "Si", "r²SCAN": 3.01, "PBEsol": 2.88, "RPBE": 2.68, "optB86b-vdW": 2.97}, {"member": "Mn", "r²SCAN": 2.54, "PBEsol": 2.09, "RPBE": 2.05, "optB86b-vdW": 2.21}, {"member": "Fe", "r²SCAN": 2.7, "PBEsol": 1.97, "RPBE": 2.13, "optB86b-vdW": 2.18}, {"member": "Co", "note": "Its own record lists a doubt.", "r²SCAN": 2.56, "PBEsol": 1.99, "RPBE": 2.01, "optB86b-vdW": 2.17}, {"member": "Ni", "r²SCAN": 3.01, "PBEsol": 2.83, "RPBE": 2.72, "optB86b-vdW": 2.97}, {"member": "Cu", "r²SCAN": 3.37, "PBEsol": 3.19, "RPBE": 3.08, "optB86b-vdW": 3.31}, {"member": "Zn", "r²SCAN": 3.43, "PBEsol": 3.27, "RPBE": 3.13, "optB86b-vdW": 3.36}, {"member": "Ga", "r²SCAN": 3.27, "PBEsol": 3.12, "RPBE": 2.96, "optB86b-vdW": 3.22}, {"member": "Ge", "r²SCAN": 3.47, "PBEsol": 3.33, "RPBE": 3.12, "optB86b-vdW": 3.41}, {"member": "Ru", "r²SCAN": 2.3, "PBEsol": 2.01, "RPBE": 1.96, "optB86b-vdW": 2.17}, {"member": "Rh", "r²SCAN": 3.01, "PBEsol": 2.7, "RPBE": 2.65, "optB86b-vdW": 2.87}, {"member": "Pd", "r²SCAN": 3.59, "PBEsol": 3.3, "RPBE": 3.22, "optB86b-vdW": 3.44}, {"member": "Ag", "r²SCAN": 3.77, "PBEsol": 3.52, "RPBE": 3.41, "optB86b-vdW": 3.63}, {"member": "Cd", "r²SCAN": 3.73, "PBEsol": 3.55, "RPBE": 3.42, "optB86b-vdW": 3.64}, {"member": "In", "r²SCAN": 3.63, "PBEsol": 3.46, "RPBE": 3.31, "optB86b-vdW": 3.54}, {"member": "Sn", "r²SCAN": 3.48, "PBEsol": 3.29, "RPBE": 3.14, "optB86b-vdW": 3.38}, {"member": "Sb", "r²SCAN": 3.83, "PBEsol": 3.65, "RPBE": 3.43, "optB86b-vdW": 3.72}, {"member": "Os", "r²SCAN": 2.28, "PBEsol": 1.95, "RPBE": 1.91, "optB86b-vdW": 2.14}, {"member": "Ir", "note": "Its own record lists a doubt.", "r²SCAN": 2.99, "PBEsol": 2.65, "RPBE": 2.61, "optB86b-vdW": 2.84}, {"member": "Pt", "r²SCAN": 3.88, "PBEsol": 3.64, "RPBE": 3.47, "optB86b-vdW": 3.74}, {"member": "Au", "r²SCAN": 3.9, "PBEsol": 3.62, "RPBE": 3.51, "optB86b-vdW": 3.74}, {"member": "Bi", "r²SCAN": 3.85, "PBEsol": 3.68, "RPBE": 3.52, "optB86b-vdW": 3.78}], "agreement": {"margin": 0.05, "PBEsol against r²SCAN": {"on_each_member's_sign": {"agree": 24, "disagree": 0}, "on_each_pair's_order": {"agree": 242, "disagree": 4, "too_close_to_tell": 30}, "mean_difference": -0.253, "mean_absolute_difference_as_percent_of_the_mean_size": 7.9, "mean_absolute_difference_in_changes_between_members_as_percent_of_their_mean_size": 25.6}, "RPBE against r²SCAN": {"on_each_member's_sign": {"agree": 24, "disagree": 0}, "on_each_pair's_order": {"agree": 246, "disagree": 1, "too_close_to_tell": 29}, "mean_difference": -0.364, "mean_absolute_difference_as_percent_of_the_mean_size": 11.3, "mean_absolute_difference_in_changes_between_members_as_percent_of_their_mean_size": 13.1}, "optB86b-vdW against r²SCAN": {"on_each_member's_sign": {"agree": 24, "disagree": 0}, "on_each_pair's_order": {"agree": 243, "disagree": 1, "too_close_to_tell": 32}, "mean_difference": -0.135, "mean_absolute_difference_as_percent_of_the_mean_size": 4.2, "mean_absolute_difference_in_changes_between_members_as_percent_of_their_mean_size": 18.6}}}, {"quantity": "the binding energy of the lowest pair of the guest and a vacancy, positive where they attract, in eV", "methods_and_checks": ["Calculated in the DFT code at 0 K, at r²SCAN's structures, which began from a learned potential's search. The other methods are single points. In compounds, activation energies were on average 51% off the measured ones, and 9 of 10 were too high. That misses our mark for the values."], "members": [{"member": "Be", "r²SCAN": 0.09, "PBEsol": 0.07, "RPBE": 0.09, "optB86b-vdW": 0.08}, {"member": "Al", "r²SCAN": 0.09, "PBEsol": 0.1, "RPBE": 0.09, "optB86b-vdW": 0.1}, {"member": "Si", "r²SCAN": 0.13, "PBEsol": 0.13, "RPBE": 0.12, "optB86b-vdW": 0.13}, {"member": "Mn", "r²SCAN": 0.22, "PBEsol": 0.29, "RPBE": 0.25, "optB86b-vdW": 0.28}, {"member": "Fe", "r²SCAN": 0.15, "PBEsol": 0.29, "RPBE": 0.21, "optB86b-vdW": 0.26}, {"member": "Co", "note": "Its own record lists a doubt.", "r²SCAN": 0.21, "PBEsol": 0.48, "RPBE": 0.38, "optB86b-vdW": 0.45}, {"member": "Ni", "r²SCAN": 0.14, "PBEsol": 0.18, "RPBE": 0.16, "optB86b-vdW": 0.17}, {"member": "Cu", "r²SCAN": 0.14, "PBEsol": 0.14, "RPBE": 0.15, "optB86b-vdW": 0.14}, {"member": "Zn", "r²SCAN": 0.13, "PBEsol": 0.11, "RPBE": 0.12, "optB86b-vdW": 0.11}, {"member": "Ga", "r²SCAN": 0.1, "PBEsol": 0.12, "RPBE": 0.1, "optB86b-vdW": 0.12}, {"member": "Ge", "r²SCAN": 0.13, "PBEsol": 0.13, "RPBE": 0.12, "optB86b-vdW": 0.13}, {"member": "Ru", "r²SCAN": 0.55, "PBEsol": 0.57, "RPBE": 0.53, "optB86b-vdW": 0.54}, {"member": "Rh", "r²SCAN": 0.28, "PBEsol": 0.33, "RPBE": 0.29, "optB86b-vdW": 0.3}, {"member": "Pd", "r²SCAN": 0.14, "PBEsol": 0.19, "RPBE": 0.16, "optB86b-vdW": 0.17}, {"member": "Ag", "r²SCAN": 0.15, "PBEsol": 0.17, "RPBE": 0.16, "optB86b-vdW": 0.16}, {"member": "Cd", "r²SCAN": 0.15, "PBEsol": 0.15, "RPBE": 0.15, "optB86b-vdW": 0.15}, {"member": "In", "r²SCAN": 0.09, "PBEsol": 0.1, "RPBE": 0.1, "optB86b-vdW": 0.09}, {"member": "Sn", "r²SCAN": 0.18, "PBEsol": 0.18, "RPBE": 0.17, "optB86b-vdW": 0.18}, {"member": "Sb", "r²SCAN": 0.2, "PBEsol": 0.19, "RPBE": 0.18, "optB86b-vdW": 0.19}, {"member": "Os", "r²SCAN": 0.6, "PBEsol": 0.63, "RPBE": 0.58, "optB86b-vdW": 0.59}, {"member": "Ir", "note": "Its own record lists a doubt.", "r²SCAN": 0.34, "PBEsol": 0.4, "RPBE": 0.36, "optB86b-vdW": 0.37}, {"member": "Pt", "r²SCAN": 0.2, "PBEsol": 0.25, "RPBE": 0.22, "optB86b-vdW": 0.23}, {"member": "Au", "r²SCAN": 0.15, "PBEsol": 0.16, "RPBE": 0.16, "optB86b-vdW": 0.16}, {"member": "Bi", "r²SCAN": 0.21, "PBEsol": 0.2, "RPBE": 0.19, "optB86b-vdW": 0.2}], "agreement": {"margin": 0.05, "PBEsol against r²SCAN": {"on_each_member's_sign": {"agree": 24, "disagree": 0}, "on_each_pair's_order": {"agree": 147, "disagree": 3, "too_close_to_tell": 126}, "mean_difference": 0.0329, "mean_absolute_difference_as_percent_of_the_mean_size": 19.1, "mean_absolute_difference_in_changes_between_members_as_percent_of_their_mean_size": 45.6}, "RPBE against r²SCAN": {"on_each_member's_sign": {"agree": 24, "disagree": 0}, "on_each_pair's_order": {"agree": 148, "disagree": 1, "too_close_to_tell": 127}, "mean_difference": 0.0112, "mean_absolute_difference_as_percent_of_the_mean_size": 10.7, "mean_absolute_difference_in_changes_between_members_as_percent_of_their_mean_size": 27.3}, "optB86b-vdW against r²SCAN": {"on_each_member's_sign": {"agree": 24, "disagree": 0}, "on_each_pair's_order": {"agree": 148, "disagree": 3, "too_close_to_tell": 125}, "mean_difference": 0.0221, "mean_absolute_difference_as_percent_of_the_mean_size": 14.0, "mean_absolute_difference_in_changes_between_members_as_percent_of_their_mean_size": 36.8}}}]}